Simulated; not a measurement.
{"formula": "Co2SiO4", "space_group": "Pnma", "property": "the elastic constants, and the bulk, shear and Young's moduli, in a hybrid", "method": {"name": "small strains in a hybrid, starting from the crystal as relaxed in r²SCAN0", "program": "dft", "run_in": "r²SCAN0", "as_run": ["The DFT code strained the relaxed crystal in r²SCAN0. Its stresses aren't corrected for its coarse k-mesh, since r²SCAN may not hold this insulator's state."], "in_general": "The crystal is strained slightly along each independent direction, in the hybrid that relaxed it and its own magnetic order. Each cell's atoms are relaxed on a coarse k-mesh, and r²SCAN's change of stress on a fine one corrects for that, except in a magnetic or correlated insulator, or where a strain nearly closes r²SCAN's gap. The moduli are Hill's means at 0 K. The DFT code relaxes the crystal and each strained cell's atoms, and gives the stresses. Our own scripts combine them and fit the constants."}, "caution": "Some of these results are doubtful; see the notes after them.", "structure": {"cell": {"a": 10.213, "b": 5.983, "c": 4.765}, "sites": [["Co", "4a", 0, 0, 0], ["Co", "4c", 0.2246, 0.25, 0.492], ["Si", "4c", 0.4057, 0.25, 0.9271], ["O", "4c", 0.0523, 0.25, 0.7149], ["O", "4c", 0.4079, 0.25, 0.2656], ["O", "8d", 0.1631, 0.5338, 0.2805]], "relaxed_in": "r²SCAN0", "starting_structure": "a measured one from the Crystallography Open Database"}, "values": {"bulk_modulus_in_GPa": 158, "shear_modulus_in_GPa": 66, "Young's_modulus_in_GPa": 174}, "notes_on_the_results": {"notes": ["The DFT code strained the relaxed crystal in r²SCAN0. Its stresses aren't corrected for its coarse k-mesh, since r²SCAN may not hold this insulator's state.", "Elastic constants in GPa (atoms relaxed under strains of about 1%, x along a and y in the plane of a and b, averaged over magnetic domains): C₁₁ = 215, C₁₂ = 107, C₁₃ = 109, C₂₂ = 248, C₂₃ = 112, C₃₃ = 326, C₄₄ = 58.9, C₅₅ = 73.2, C₆₆ = 52.0.", "A polycrystal, by Hill's mean: bulk modulus 158 GPa, shear modulus 66.1 GPa, Young's modulus 174 GPa, Poisson's ratio 0.32."]}, "run_times": {"this_calculation": ["r²SCAN0 relaxation in a fixed cell for the elastic constants, 13 runs (28 atoms, 16 k-points, spin-polarised): from 2.4 min (2 steps) to 6.6 min (6 steps) on 16 vCPUs, summing to 54 min."]}}